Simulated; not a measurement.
{"property": "adsorption energy", "adsorbate": "Cr(CO)6", "adsorbate_name": "hexacarbonylchromium", "adsorbate_formula": "C6CrO6", "surface": "Ir(111), with a quarter layer of O in fcc hollows (2×2)", "series": ["Adsorption of the metal carbonyls on Ir(111), with a quarter layer of O in fcc hollows (2×2), changing the metal"], "definition": "The energy of the slab with one adsorbate, less those of the relaxed clean slab and the free adsorbate, so that a negative one means binding. It has no zero-point, thermal or spin–orbit term.", "method": "Plane-wave PAW DFT, with a dipole correction and Gaussian smearing of 0.2 eV, extrapolated to none. r²SCAN+rVV10 relaxed the slabs at a cutoff of 570 eV with a shifted 2×2 mesh, and their energies are single points with a shifted 3×3 mesh. rev-vdW-DF2 and vdW-DF2 each relaxed the lowest structure and its references again, with no search of its own (so a looser form may be lower in it) and with the slab scaled to its own lattice, at 510 eV (570 for vdW-DF2). The free adsorbate is in a box, at Γ with 0.01 eV of smearing, relaxed from a conformer that the learned potential OrbMol chose. The DFT code's cutoffs are the middle of a smooth edge, and its single points have its search for lower electronic states. The slab's runs have no spin, and that with the adsorbate was tested for a magnetic state.", "slab": "The slab was cut from the bulk crystal, with 4 atomic layers. The lowest 2 are held at the bulk's places. Its cell has 64 Ir and 4 O, and one adsorbate on one side, which is 0.98 per nm².", "search": "The learned potential PET-MAD with D3 and another learned potential proposed poses from 240 starts and 64 further moves. DFT took a few steps in 13 trials, and went on to relax 5. The search was for the whole molecule, and didn't look for its reactions, whose products may lie much lower. Starts were put in contact, so a barrier may lie between the gas and a structure here.", "known_errors": "This sort of face wasn't checked against measurements. On others r²SCAN+rVV10 mostly bound small adsorbates too strongly, with mean errors of 23% for atoms, radicals and CO on bare metals, 31% for other molecules there and 41% on bare conducting compounds. Against the RPA on its own structures, on Cu, Ru, Mo and TiN, r²SCAN+rVV10 bound molecules more strongly by 0.42 eV on average (44%, in 38 cases), and atoms and radicals by 0.45 eV (12%, in 17). rev-vdW-DF2 did so by 21% and 13%. In 70 random cases, two searches that were at least as thorough as this one differed by over 0.05 eV in five (by up to 1.2 eV, or about 50%), and in a sixth only one of them found a minimum with the molecule whole. So a lower structure is missed in a few per cent or more. In 25 cases, 1.3 to 2 times the area moved the energy by 0.02 eV on average (1%), and 0.19 at most. On ten metallic faces two more held layers moved CO's and O's energies by 0.06 eV on average (2%), and by 0.13 at most. ", "adsorption_energy_eV": {"r²SCAN+rVV10": -0.78, "rev-vdW-DF2": -0.51, "vdW-DF2": -0.51}, "agreement": "The 3 functionals agree on the sign. They span 0.27 eV, or 35% of r²SCAN+rVV10's value.", "lower_product_from_another_start": {"about": "So in r²SCAN+rVV10 the whole adsorbate is at best metastable. The barrier to this wasn't calculated and may be high, and other products may lie lower.", "binding": "It is split into C4CrO4 (bonded to the surface's Ir), CO2 (with O from the slab, with no bond to the surface) and CO (bonded to the surface's Ir). Within the adsorbate 2 Cr–C bonds opened. Within the slab 3 Ir–O bonds opened.", "energy_from_the_same_zero_eV": {"r²SCAN+rVV10": -3.1, "rev-vdW-DF2": -2.52, "vdW-DF2": -1.92}}, "log10_of_the_desorption_rate_per_s": {"about": "Only an estimate, which takes the binding energy for the barrier. Its prefactor of 1e16 per second is assumed, and could be off by two or three powers of ten. Each 0.1 eV of error in the energy is about another, and r²SCAN+rVV10 mostly binds too strongly, so the true rate is probably higher, and may lie outside the range. A reaction may come first.", "150 °C": {"r²SCAN+rVV10": 7, "range_over_the_functionals": [7, 10]}, "300 °C": {"r²SCAN+rVV10": 9, "range_over_the_functionals": [9, 12]}}, "in_r²SCAN+rVV10": {"geometry": {"about": "A bond here is a distance within 0.4 Å of the sum of two covalent radii, or 0.3 Å with H.", "binding": "No atom of it is within bonding distance of the surface, and it has no ordinary hydrogen bond.", "pair_that_comes_nearest_to_a_bond_ang": {"adsorbate O to surface Ir": 2.94}, "height_of_its_lowest_O_over_the_outermost_O_ang": 1.63, "largest_move_in_the_slab_but_for_H_ang": {"O": 0.02}, "shortest_distance_to_its_periodic_images_ang": 6.32}, "parts_of_the_energy_eV": {"straining_the_slab": 0.01, "straining_the_adsorbate": 0.03, "between_its_periodic_images_without_the_slab": -0.01, "joining_the_two_in_those_shapes": -0.81}, "rVV10's_term_within_the_whole_eV": -0.59, "bader_charges_e": {"net_on_the_adsorbate's_atoms": -0.02}, "dipole_of_the_free_adsorbate_debye": 0.0, "work_function_clean_and_covered_eV": [5.76, 5.36], "d_band_centre_of_the_clean_site_from_the_fermi_level_eV": {"Ir": -2.27}, "other_relaxed_structures": [{"binding": "No atom of it is within bonding distance of the surface, and it has no ordinary hydrogen bond.", "energy_from_the_same_zero_eV": -0.72}, {"binding": "1 of its C is bonded to 3 Ir of the surface; 1 of its O is bonded to 1 Ir of the surface.", "closest_bonds": ["adsorbate C (which had bonds to 1 Cr and 1 O) to surface Ir (which had 1 O among its neighbours), 2.08 Å", "adsorbate C (which had bonds to 1 Cr and 1 O) to surface Ir (which had 1 O among its neighbours), 2.13 Å"], "energy_from_the_same_zero_eV": -0.51}], "structure": {"about": "In Å, from the slab's nearest atom, with z along the outward normal.", "cell_ang": [[10.844, 0.0, 0.0], [-5.422, 9.391, 0.0], [0.0, 0.0, 29.0]], "adsorbate": ["Cr -2.66 -1.55 4.49", "C -3.98 -2.32 5.61", "O -4.78 -2.78 6.28", "C -2.67 -3.15 3.47", "O -2.68 -4.16 2.94", "C -1.29 -0.75 3.45", "O -0.41 -0.25 2.90", "C -1.31 -2.31 5.58", "O -0.50 -2.77 6.24", "C -4.05 -0.76 3.48", "O -4.94 -0.26 2.95", "C -2.65 0.00 5.58", "O -2.64 0.94 6.24"], "nearest_atoms_of_the_slab": ["Ir 0.00 0.00 0.00", "Ir -2.71 -4.69 0.00", "Ir -5.42 0.00 0.00", "O -0.01 -3.12 1.28", "O -2.71 1.56 1.27", "O -5.41 -3.12 1.28", "Ir -1.42 -2.31 0.05", "Ir -2.71 -0.07 0.05", "Ir -4.01 -2.31 0.05", "Ir 1.41 -2.32 0.07"]}}, "as_the_other_functionals_relaxed_it": {"rev-vdW-DF2": {"lattice_longer_by_percent": 0.6, "distance_from_its_O_to_Ir_ang": 3.0}, "vdW-DF2": {"lattice_longer_by_percent": 4.0, "distance_from_its_O_to_Ir_ang": 3.2}}, "orbital_levels_from_the_vacuum_eV": {"about": "An empty level within 1.2 eV of the vacuum is left out.", "r²SCAN+rVV10": {"free_adsorbate": {"highest_filled": -6.6, "lowest_empty": -2.26}}}, "runs_below": "They are those on the slab with its adsorbate, and any that ran out of memory. The references' had like inputs, and are left out with their warnings. The first steps were stopped after six on purpose, which the DFT code can call a failure.", "run_times": ["relaxations with a learned potential, and not DFT (81 atoms): 41 s on one shared H100.", "search for poses with the learned potential PET-MAD-S 1.6.0 and D3 (81 atoms): 1,577 s on 16 vCPUs (AMD EPYC).", "r²SCAN+rVV10 first steps from several poses in the DFT code, 4 runs (81 atoms): 616 to 2,750 s each on 8 vCPUs (AMD EPYC, Intel Xeon).", "r²SCAN+rVV10 relaxation, 4 runs (81 atoms): 255 to 2,031 s each on 8 vCPUs (AMD EPYC, Intel Xeon).", "r²SCAN+rVV10 single point (81 atoms): 1,468 s on 16 vCPUs (AMD EPYC).", "r²SCAN+rVV10 single point, 3 runs (81 atoms): 392 to 1,756 s each on 8 vCPUs (AMD EPYC, Intel Xeon).", "rev-vdW-DF2 relaxation, 2 runs (81 atoms): 421 to 580 s each on 8 vCPUs (AMD EPYC).", "rev-vdW-DF2 single point, 2 runs (81 atoms): 159 to 201 s each on 8 vCPUs (Intel Xeon).", "vdW-DF2 relaxation, 2 runs (81 atoms): 1,119 to 1,780 s each on 8 vCPUs (AMD EPYC, Intel Xeon).", "vdW-DF2 single point, 2 runs (81 atoms): 317 to 418 s each on 16 vCPUs (Intel Xeon)."]}